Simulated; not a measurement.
{"material": "amorphous SiO₂/largely crystalline HfO₂ with an oxide layer of 50% Al and 50% Eu", "family": "dipole layers between amorphous silica and largely crystalline hafnia", "design": {"dopant": "Eu", "codopant": "Al", "share": 50}, "added_cations_1e14_per_cm2": {"Al": 3.63, "Eu": 3.63}, "method": "Learned potentials made this structure. NEP89 quenched the two films, and PET-MAD relaxed them, and then, with every mass set to 25 u, melted the middle of the stack at 5000 K, held it at 3200 K for 4.5 ps, cooled it to 1400 K in 9 ps and then to 100 K, and relaxed it. r²SCAN in VASP at 420 eV (PAW, Γ point, dipole correction) then relaxed it for up to 12 steps, towards 0.12 eV/Å. Atoms tagged 0 stayed where the potentials put them, and those tagged 2 moved as one body. A threshold shift is the vacuum step of a blank, which is the same stack with a layer of HfO₂, less this stack's. The learned potential is poor for open 4f shells, so it melted Y in place of Eu, and only the DFT relaxation tells the two apart. There Eu is trivalent, with its 4f electrons held in the core, so their levels are left out of the gap. Our DFT code has no PAW file of Eu, Gd or Yb with 4f in the core, so VASP calculated these cells. The undoped ones are our DFT code's.", "check_against_measurements": "This method missed its check: for six elements, differences between mean shifts were 0.32 V off, where 0.25 was allowed and predicting no change gives 0.44. That supports a large change's direction, and not its size. The other quantities are unchecked. Measured with Al alone, in other stacks: +40 mV for each 10¹⁴/cm² (Suarez-Segovia et al., IEEE Electron Device Letters), and +0.12 V for 0.56 nm of its oxide (Zheng et al., IEEE Transactions on Electron Devices, 2022). No measured shift was compared for Eu.", "limits": "There is no silicon channel, gate metal or fixed charge, and the layer was put at the interface by hand. The potentials have no explicit long-range electrostatics. PET-MAD's energies favour large dipoles more than r²SCAN's do, so it probably exaggerates differences between layers. The slab's free faces can set its gap. The melt's height is fixed by an assumed volume for each oxide, which the added thickness mostly repeats.", "note": "This is one small glass. Its step scatters from glass to glass by 0.6 to 1.2 V, depending on the layer, so only the mean of many is a prediction. A state's shares are of its weight inside VASP's PAW spheres, and another division would give other shares.", "zero_of_the_shifts": "The blank only adds HfO₂ to HfO₂, which should shift nothing, yet its vacuum step lies 0.26 ± 0.05 V from that of the stack with no layer, for an unknown cause. So the zero of these shifts is unsure by about that much, and those from the blank were mostly more negative than the measured ones. This layer's mean shift is negative from the blank and positive from the stack with no layer, so the calculation doesn't show which way it moves a threshold.", "threshold_shift_of_all_cells_V": {"mean": -0.202, "standard_error": 0.072, "cells": 128, "mean_from_the_stack_with_no_layer": 0.062}, "r2SCAN": {"vacuum_step_hafnia_less_silica_eV": -0.869, "slab_gap_eV": 4.362, "highest_filled_state_shares": {"O": 0.95, "Si": 0.0, "Hf": 0.01, "Al": 0.0, "Eu": 0.04}, "lowest_empty_state_shares": {"O": 0.15, "Si": 0.0, "Hf": 0.85, "Al": 0.0, "Eu": 0.0}, "threshold_shift_V": -1.134, "largest_force_left_eV_per_angstrom": 0.901, "dopants": {"Al": {"effective_coordination_number": 4.14, "oxygen_bond_angstrom": 1.782, "share_of_its_oxygens_on_Si": 0.4, "share_of_its_oxygens_on_Hf": 0.47}, "Eu": {"effective_coordination_number": 5.11, "oxygen_bond_angstrom": 2.312, "share_of_its_oxygens_on_Si": 0.62, "share_of_its_oxygens_on_Hf": 0.25}}, "Si_O_Si_bridges": 42, "oxygens_on_one_Si": 12, "O_O_bonds": 0}, "structure_from_the_learned_potentials": {"cell_angstrom": [10.5, 10.5, 30.0], "elements": "O O Si O Si Si Si O O O O Si O O O O O O O Si O Si O Si O Si Si O O Si O Si O O O O O Si O O Si O Si Si O O Si O O O O Si Si O O O Si O Si O O O O O O O O Si O Si Si O Hf O O Hf O Hf O O Hf O Hf O O O O O Hf Hf O O Hf O O O O Hf O O Hf O O O O O O O Hf Hf O O O O Hf O Hf O Hf Hf O O Hf Hf Hf O O Hf O O Hf O Hf O O O O Hf O Hf O O O O Al O O Eu O O Al Al O O O Eu O O O Eu O Eu O Al", "tags": "01110001101101101001010101101101101111000100010111111011000110001001110122111111122221211221121121211211112212212122222112221121222221112211212111111111111111111111", "positions_angstrom": [[1.367, 3.552, 9.469], [1.538, 5.052, 11.66], [6.958, 4.772, 10.011], [6.642, 5.508, 14.165], [2.68, 0.043, 7.674], [1.785, 3.06, 7.973], [7.221, 2.867, 6.358], [5.503, 9.987, 11.54], [7.758, 8.823, 11.51], [1.906, 1.447, 7.906], [5.736, 2.691, 12.39], [4.815, 8.702, 12.265], [5.672, 4.278, 9.061], [10.036, 10.109, 15.532], [5.813, 7.565, 12.771], [3.459, 10.0, 9.02], [3.475, 1.435, 12.916], [0.466, 3.497, 7.048], [2.461, 7.602, 9.0], [1.945, 1.087, 12.623], [6.526, 1.433, 5.957], [3.098, 8.077, 14.513], [8.234, 2.994, 7.71], [7.016, 10.116, 10.957], [9.153, 5.465, 6.98], [6.866, 6.323, 12.818], [7.284, 2.563, 11.93], [6.089, 9.77, 7.191], [7.632, 0.991, 11.512], [6.515, 9.488, 17.198], [8.081, 5.749, 9.298], [0.723, 9.055, 11.411], [1.2, 2.334, 11.854], [5.876, 3.805, 6.571], [3.782, 3.832, 13.96], [1.035, 7.531, 11.878], [6.583, 5.584, 11.385], [1.887, 3.61, 11.028], [10.291, 7.312, 8.293], [7.688, 7.738, 7.768], [4.943, 3.433, 7.881], [8.403, 5.109, 17.058], [8.811, 6.591, 8.101], [9.366, 3.856, 6.828], [3.839, 0.305, 6.526], [3.766, 8.191, 11.134], [5.399, 0.698, 6.923], [3.486, 3.425, 11.263], [0.455, 5.6, 13.954], [8.09, 9.501, 14.097], [4.009, 9.061, 13.622], [1.369, 6.202, 12.795], [8.586, 8.599, 12.841], [5.242, 8.067, 8.98], [7.607, 3.403, 10.584], [9.432, 7.539, 16.077], [3.756, 8.474, 9.552], [8.5, 3.417, 5.438], [6.584, 8.789, 8.358], [8.278, 2.833, 13.147], [1.814, 8.992, 14.858], [1.533, 9.385, 7.377], [3.312, 3.668, 7.671], [7.314, 9.8, 9.407], [4.831, 5.106, 17.002], [0.505, 9.265, 9.77], [5.182, 1.82, 8.113], [1.101, 10.33, 15.364], [9.983, 9.393, 12.439], [4.167, 2.927, 12.697], [1.046, 8.33, 8.556], [1.808, 10.196, 11.808], [8.433, 9.633, 23.027], [4.935, 0.568, 24.555], [6.644, 6.536, 18.734], [1.456, 0.016, 18.98], [1.503, 9.336, 20.774], [4.943, 5.253, 19.086], [8.574, 1.6, 20.545], [8.34, 9.382, 20.851], [10.246, 2.771, 20.396], [10.18, 5.501, 22.746], [1.428, 4.382, 23.031], [3.183, 0.245, 22.743], [3.181, 5.492, 22.737], [1.394, 8.656, 17.517], [10.183, 0.25, 22.735], [6.665, 4.039, 18.99], [1.435, 5.342, 19.076], [6.683, 6.968, 24.128], [1.431, 0.567, 24.556], [10.342, 1.473, 18.48], [4.874, 0.186, 19.242], [1.428, 3.009, 24.506], [1.447, 3.528, 16.484], [10.089, 6.748, 18.776], [4.928, 3.01, 24.51], [8.381, 5.308, 19.099], [3.18, 2.966, 22.549], [1.58, 0.676, 16.662], [6.674, 2.694, 20.457], [8.43, 5.821, 24.562], [3.364, 9.184, 18.858], [1.415, 4.091, 20.885], [1.433, 6.79, 20.535], [1.354, 1.515, 20.539], [10.181, 8.224, 22.549], [6.682, 8.222, 22.545], [6.671, 7.863, 20.43], [10.182, 6.971, 24.134], [4.932, 5.819, 24.551], [4.918, 6.772, 20.603], [10.183, 2.974, 22.548], [8.456, 4.1, 20.862], [3.183, 6.966, 24.124], [3.182, 8.218, 22.541], [10.184, 1.717, 24.129], [6.684, 0.249, 22.738], [6.683, 1.715, 24.133], [3.13, 2.686, 20.434], [9.702, 2.456, 15.721], [8.433, 0.567, 24.555], [1.432, 9.632, 23.027], [3.182, 1.715, 24.134], [10.145, 8.005, 20.44], [4.908, 4.092, 20.862], [8.432, 8.262, 24.501], [3.205, 7.906, 20.486], [4.931, 8.26, 24.499], [8.434, 3.009, 24.503], [4.932, 4.378, 23.031], [6.683, 5.497, 22.74], [8.432, 4.384, 23.033], [4.884, 1.612, 20.731], [6.718, 9.178, 18.842], [8.415, 6.821, 20.616], [1.434, 8.261, 24.5], [4.933, 9.632, 23.027], [4.949, 9.344, 20.867], [8.439, 0.167, 19.155], [1.434, 5.82, 24.557], [6.65, 1.224, 19.0], [6.677, 2.97, 22.552], [10.085, 9.463, 19.035], [0.191, 7.416, 17.223], [6.822, 8.273, 16.191], [1.231, 5.986, 16.957], [3.056, 4.83, 15.727], [2.713, 6.696, 13.709], [3.682, 7.564, 15.945], [3.018, 8.013, 17.516], [8.601, 9.03, 15.77], [1.092, 0.89, 14.035], [10.233, 4.168, 18.909], [3.104, 4.122, 18.97], [6.651, 6.06, 16.236], [7.959, 10.277, 17.004], [3.229, 6.674, 18.678], [5.122, 10.23, 17.176], [10.094, 4.71, 15.713], [8.398, 7.001, 13.026], [9.236, 1.19, 14.049], [3.17, 1.233, 18.904], [0.489, 2.116, 16.882]]}, "structure_after_r2SCAN": {"cell_angstrom": [10.5, 10.5, 30.0], "elements": "O O Si O Si Si Si O O O O Si O O O O O O O Si O Si O Si O Si Si O O Si O Si O O O O O Si O O Si O Si Si O O Si O O O O Si Si O O O Si O Si O O O O O O O O Si O Si Si O Hf O O Hf O Hf O O Hf O Hf O O O O O Hf Hf O O Hf O O O O Hf O O Hf O O O O O O O Hf Hf O O O O Hf O Hf O Hf Hf O O Hf Hf Hf O O Hf O O Hf O Hf O O O O Hf O Hf O O O O Al O O Eu O O Al Al O O O Eu O O O Eu O Eu O Al", "tags": "01110001101101101001010101101101101111000100010111111011000110001001110122111111122221211221121121211211112212212122222112221121222221112211212111111111111111111111", "positions_angstrom": [[1.367, 3.552, 9.469], [1.607, 4.992, 11.613], [6.985, 4.709, 9.946], [6.841, 5.251, 14.011], [2.68, 0.043, 7.674], [1.785, 3.06, 7.973], [7.221, 2.867, 6.358], [5.618, 9.912, 11.612], [7.834, 8.66, 11.33], [1.906, 1.447, 7.906], [5.743, 2.573, 12.311], [4.879, 8.629, 12.286], [5.672, 4.278, 9.061], [9.78, 9.85, 15.286], [5.842, 7.398, 12.729], [3.459, 10.0, 9.02], [3.41, 1.382, 12.968], [0.466, 3.497, 7.048], [2.461, 7.602, 9.0], [1.867, 1.031, 12.692], [6.526, 1.433, 5.957], [3.032, 8.051, 14.401], [8.234, 2.994, 7.71], [7.089, 10.037, 10.97], [9.153, 5.465, 6.98], [6.913, 6.175, 12.725], [7.294, 2.557, 11.859], [6.089, 9.77, 7.191], [7.706, 0.934, 11.556], [6.141, 9.413, 16.887], [8.081, 5.749, 9.298], [0.714, 9.012, 11.399], [1.18, 2.297, 11.875], [5.876, 3.805, 6.571], [3.77, 3.847, 13.764], [0.982, 7.457, 11.762], [6.565, 5.445, 11.333], [1.898, 3.532, 11.015], [10.291, 7.312, 8.293], [7.688, 7.738, 7.768], [4.943, 3.433, 7.881], [7.99, 4.925, 16.728], [8.811, 6.591, 8.101], [9.366, 3.856, 6.828], [3.839, 0.305, 6.526], [3.805, 8.209, 11.137], [5.399, 0.698, 6.923], [3.494, 3.247, 11.142], [0.455, 5.51, 13.874], [7.848, 9.32, 13.851], [4.129, 8.97, 13.657], [1.346, 6.156, 12.706], [8.572, 8.43, 12.716], [5.242, 8.067, 8.98], [7.625, 3.318, 10.481], [9.048, 7.317, 15.68], [3.756, 8.474, 9.552], [8.5, 3.417, 5.438], [6.584, 8.789, 8.358], [8.323, 2.948, 13.025], [1.752, 9.011, 14.558], [1.533, 9.385, 7.377], [3.312, 3.668, 7.671], [7.314, 9.8, 9.407], [4.373, 4.974, 16.788], [0.505, 9.265, 9.77], [5.182, 1.82, 8.113], [0.849, 10.096, 15.346], [9.946, 9.282, 12.415], [4.158, 2.828, 12.611], [1.046, 8.33, 8.556], [1.774, 10.159, 11.819], [8.012, 9.519, 22.68], [4.514, 0.454, 24.207], [6.221, 6.421, 18.396], [1.051, 0.019, 18.759], [1.107, 9.245, 20.486], [4.513, 5.148, 18.794], [8.145, 1.483, 20.284], [7.946, 9.251, 20.509], [9.797, 2.691, 20.096], [9.76, 5.387, 22.398], [1.008, 4.268, 22.684], [2.762, 0.131, 22.395], [2.761, 5.378, 22.389], [0.96, 8.512, 16.881], [9.762, 0.136, 22.387], [6.25, 3.937, 18.712], [1.015, 5.262, 18.808], [6.262, 6.854, 23.78], [1.01, 0.453, 24.208], [9.806, 1.436, 18.251], [4.458, 0.09, 18.902], [1.008, 2.895, 24.158], [0.723, 3.386, 15.97], [9.663, 6.684, 18.411], [4.507, 2.896, 24.162], [7.978, 5.176, 18.746], [2.76, 2.852, 22.202], [1.098, 0.601, 16.606], [6.277, 2.559, 20.136], [8.009, 5.707, 24.214], [2.834, 9.128, 18.529], [1.006, 3.968, 20.579], [0.992, 6.725, 20.217], [0.935, 1.426, 20.217], [9.761, 8.11, 22.201], [6.261, 8.108, 22.197], [6.261, 7.736, 20.092], [9.762, 6.857, 23.786], [4.511, 5.705, 24.203], [4.531, 6.672, 20.313], [9.762, 2.86, 22.2], [8.042, 3.983, 20.533], [2.762, 6.852, 23.776], [2.761, 8.104, 22.193], [9.763, 1.603, 23.782], [6.263, 0.135, 22.39], [6.262, 1.601, 23.785], [2.741, 2.612, 20.108], [9.036, 2.148, 15.504], [8.013, 0.453, 24.208], [1.011, 9.518, 22.679], [2.762, 1.601, 23.786], [9.725, 7.91, 20.092], [4.441, 3.969, 20.531], [8.011, 8.148, 24.153], [2.805, 7.835, 20.179], [4.511, 8.146, 24.151], [8.013, 2.895, 24.155], [4.511, 4.263, 22.683], [6.262, 5.383, 22.392], [8.012, 4.27, 22.685], [4.493, 1.504, 20.388], [6.304, 9.055, 18.518], [8.004, 6.699, 20.254], [1.014, 8.147, 24.152], [4.513, 9.517, 22.679], [4.521, 9.233, 20.508], [8.057, 0.067, 18.868], [1.014, 5.706, 24.209], [6.266, 1.09, 18.699], [6.256, 2.856, 22.204], [9.75, 9.391, 18.723], [-0.186, 7.155, 16.812], [6.475, 8.192, 15.888], [1.035, 5.873, 16.83], [2.484, 4.58, 15.489], [2.682, 6.688, 13.55], [3.518, 7.541, 15.848], [2.553, 7.869, 17.252], [8.266, 8.868, 15.549], [0.917, 0.796, 14.032], [9.819, 4.109, 18.649], [2.646, 4.028, 18.627], [6.161, 5.951, 15.978], [7.63, 10.143, 16.739], [2.851, 6.611, 18.476], [4.764, 10.185, 16.854], [9.163, 4.387, 14.864], [8.437, 6.834, 12.882], [9.056, 0.929, 13.763], [2.788, 1.177, 18.601], [-0.114, 2.017, 16.61]]}, "run_times": ["melt and quench of 2 cells with the learned potential PET-MAD, 64 runs (164 atoms): 2,429 to 6,359 s each on 4 vCPUs (AMD EPYC, Intel Xeon).", "r²SCAN relaxation in VASP, 128 runs (164 atoms): 1,006 to 4,947 s each on 16 vCPUs (AMD EPYC, Intel Xeon).", "HSE06 single point in VASP, 4 runs (164 atoms): 1,212 to 1,855 s each on 16 vCPUs (AMD EPYC)."]}